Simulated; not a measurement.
{"formula": "K3Tl2AgBr6", "space_group": "C2/m", "property": "orbital make-up of the electronic states", "method": {"name": "r²SCAN+rVV10, with Löwdin's projections of the states", "program": "our DFT code", "known_error": "In our tests on 61 crystals, our DFT code and VASP agreed within 0.05 eV on a centre and 1 point on a share nine times in ten, but another choice of orbitals often changes a share by 10 to 60% of itself, and typically moves a centre by 0.1 eV, or by 0.3 for an early metal's d and 0.7 for a metal's p."}, "notes": ["Our DFT code projects the states on free atoms' orbitals, made orthogonal by Löwdin's method, and our own script averages over energy, so counts and shares are approximate.", "A shell's centre is the mean energy of the middle 80% of its filled states, over all its element's atoms, and its marks are the means around their 10% and 90% points. Its count includes its share of the bonds, so a formally empty shell has one too.", "Energies are from the valence-band top, and states are counted down to −12 eV, or −17 for K 3p, Tl 6s, Tl 6p and Br 4p. A shell may have gaps between its marks, so its centre is a mean and needn't be a level. Weight in a distant band can pull a mark far out, and the centre too.", "The shares of the highest filled and the lowest empty state are means over any states that are degenerate with them. Those within 0.3 eV can differ, since a flatter band nearby can outweigh that state.", "The rest of the states lies in shells that aren't named, such as most elements' outer s, or in no orbital, as between the atoms. Most metals' empty p shells aren't projected on, so their neighbours' counts and shares take in part of that weight.", "These states are calculated without spin–orbit coupling, which would split Br 4p and Tl 6p.", "The remaining notes are on the crystal's structure and ground state.", "r²SCAN+rVV10 puts Cu's and Ag's filled d levels too high, so such a compound's gap is typically 1 to 2 eV too narrow, and can close.", "With spin–orbit coupling a gap in r²SCAN+rVV10 is usually too narrow, so it needn't be nearer the real one than the gap without."], "structure": {"cell": {"a": 7.955, "b": 13.762, "c": 7.737, "beta": 110.12}, "sites": [["K", "2a", 0, 0, 0], ["K", "4g", 0, 0.3259, 0], ["Tl", "4h", 0, 0.1642, 0.5], ["Ag", "2d", 0, 0.5, 0.5], ["Br", "4i", 0.2794, 0, 0.739], ["Br", "8j", 0.233, 0.3462, 0.7395]], "relaxed_in": "r²SCAN+rVV10", "starting_structure": "a calculated one from the Alexandria database"}, "values": {"filled_shells": {"K 3p": {"electrons_per_atom": 6.0, "centre_eV": -12.4, "lower_mark_eV": -12.6, "upper_mark_eV": -12.3}, "Tl 6s": {"electrons_per_atom": 1.9, "centre_eV": -3.3, "lower_mark_eV": -4.4, "upper_mark_eV": -0.1}, "Tl 6p": {"electrons_per_atom": 0.9, "centre_eV": null, "lower_mark_eV": null, "upper_mark_eV": -1.3}, "Ag 4d": {"electrons_per_atom": 10.0, "centre_eV": -1.59, "lower_mark_eV": -2.5, "upper_mark_eV": -0.2}, "Br 4p": {"electrons_per_atom": 5.6, "centre_eV": -1.56, "lower_mark_eV": -2.7, "upper_mark_eV": -0.3}}, "shares_within_0.3_eV_of_the_valence_band_top_percent": {"Br 4p": 61, "Ag 4d": 23, "Tl 6s": 14, "the rest": 2}, "shares_within_0.3_eV_of_the_conduction_band_bottom_percent": {"Tl 6p": 54, "Br 4p": 7, "Tl 6s": 1, "the rest": 38}, "shares_of_the_highest_filled_state_percent": {"Br 4p": 66, "Tl 6s": 17, "Ag 4d": 16, "the rest": 1}, "shares_of_the_lowest_empty_state_percent": {"Tl 6p": 58, "Br 4p": 5, "the rest": 37}}, "ground_state": {"method": "r²SCAN+rVV10", "program": "our DFT code", "energy_above_hull_meV_per_atom": 48, "magnetic_order": "none"}, "notes_on_the_results": {"notes": ["Part of Tl 6p lies far down, among the s bands, which pull its lower mark down to −13.8 eV, and can pull its centre too, which comes out at −3.84 eV, so neither is given as a value.", "The highest energy at which K 3p holds most of the states is −12.25 eV, and the next band begins 2.40 eV above that."]}, "run_times": {"this_property": ["Our DFT code, r²SCAN+rVV10 single point with density of states (12 atoms, 4×4×4 k-mesh, 648-point k-mesh for the density of states): 2.3 min on 16 vCPUs (Intel Xeon)."]}}